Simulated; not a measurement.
{"formula": "C17H15CdNO6", "space_group": "C2/c", "property": "point defect", "of": {"defect": "C vacancy", "site": ["C", "8f", 0.0213, 0.4118, 0.8545]}, "method": {"name": "r²SCAN+rVV10 supercell at one k-point, searched from several starting structures in PBEsol, corrected for its size, and set against HSE06's band edges", "program": "VASP 6.6.1, with our DFT code for the band edges and the permittivity, and pydefect 0.10.1 for the correction"}, "notes": ["Charges from +2 to −2 were calculated, in a supercell of 160 atoms whose images lie 10.1 Å apart. There, at one mean-value k-point, away from Γ, VASP relaxed 17 defect structures with PBEsol, and then, with r²SCAN+rVV10, the best at each charge that the defect held. A relaxation stops, often at its first step in the second functional, once it is predicted to gain under 4 meV more in the first or 8 meV in the second, and that gain is counted. One that runs out of steps may have up to 50 meV left. The size correction (after Kumagai and Oba) uses a static permittivity of 3.2 to 4.3 by axis. Of three sites it is on the one that is lowest at a charge of 0, by 0.57 and 2.49 eV in PBEsol. Its other charges were started only there, and on another site its levels may differ. Of the ten sites that C has, only three were calculated.", "Only the nearest neighbours are listed, so longer bonds may be left out.", "The remaining notes are on the crystal's structure and ground state.", "The gap in r²SCAN+rVV10 is typically 20 to 30% too narrow, by our tests."], "caution": "Some of these results are doubtful; see the notes after them.", "structure": {"cell": {"a": 10.053, "b": 20.693, "c": 7.569, "beta": 107.81}, "sites": [["N", "4e", 0, 0.2457, 0.25], ["H", "4e", 0, 0.8518, 0.25], ["H", "8f", 0.0226, 0.256, 0.5958], ["H", "8f", 0.0243, 0.453, 0.5953], ["H", "8f", 0.1355, 0.4135, 0.9135], ["H", "8f", 0.1364, 0.2963, 0.9134], ["H", "8f", 0.2048, 0.0295, 0.2151], ["H", "8f", 0.2142, 0.2413, 0.3188], ["H", "8f", 0.2253, 0.1223, 0.3326], ["Cd", "4e", 0, 0.3556, 0.25], ["C", "4e", 0, 0.0396, 0.25], ["C", "4e", 0, 0.1105, 0.25], ["C", "4e", 0, 0.9041, 0.25], ["C", "8f", 0.0213, 0.4118, 0.8545], ["C", "8f", 0.0222, 0.2976, 0.8542], ["C", "8f", 0.1146, 0.0051, 0.2326], ["C", "8f", 0.1157, 0.0621, 0.7342], ["C", "8f", 0.12, 0.2124, 0.2893], ["C", "8f", 0.1244, 0.1458, 0.2925], ["C", "8f", 0.2428, 0.0969, 0.7223], ["O", "8f", 0.0298, 0.3545, 0.5799], ["O", "8f", 0.1619, 0.4363, 0.3128], ["O", "8f", 0.2464, 0.3433, 0.2469]], "relaxed_in": "r²SCAN+rVV10", "starting_structure": "a measured one from the Crystallography Open Database"}, "values": {"stable_charges": null, "transition_levels": null, "formation_energy_with_fermi_level_at_valence_band_top_eV": null, "formation_energy_with_fermi_level_in_mid_gap_eV": null}, "ground_state": {"method": "r²SCAN+rVV10", "program": "our DFT code", "energy_above_hull_meV_per_atom": 193, "magnetic_order": "none"}, "notes_on_the_results": {"notes": ["The band edges are HSE06's, by our DFT code, 4.3 eV apart. Aligned by the mean electrostatic potential, HSE06's valence-band top lies 0.53 eV below r²SCAN+rVV10's, and its conduction-band bottom 0.39 eV above r²SCAN+rVV10's, whose gap is 3.35 eV with the supercell's settings. Unless it is said below, a deep level stays put while those edges move, so its depth changes by that edge's shift.", "The defect's levels aren't settled, since at a charge of +2 and −2 a run didn't finish or didn't settle.", "The study goes on without counting those runs of the defect, so none of the numbers below is settled. That leaves no calculated state at a charge of +2, though one there may be stable. It may lie far lower, so any formation energy below may be far too high, and any charge beyond those that were calculated is a guess. The states that are counted give no level in the gap.", "At a charge of 0, one H atom nearby moves 1.7 Å, into the empty site, and then has 1 H at 0.73 Å, while 3 other H atoms move 0.9 to 1.2 Å, and 4 atoms have between them formed 1 H–H bond of 0.73 Å and 1 C–O bond of 1.44 Å.", "Formation energy, not settled: 1.02 eV with the Fermi level in mid-gap (1.02 eV at the valence-band top and 1.02 eV at the conduction-band bottom), with a chemical potential, counted from the element at 0 K, of 0.00 eV for C, in equilibrium with elemental C, solid CH₄ from the Materials Project, solid H₂O from the Materials Project and solid NH₃·H₂O. By these energies the crystal can't form from H₂, N₂ and O₂ at 1000 K and 1 bar (−0.71 eV for H, −1.03 eV for N and −1.10 eV for O), so, of the growths that its competing phases allow, the one that needs the least of those gases is taken, whether or not it is the best. These energies put the crystal 193 meV per atom above its competing phases of other formulas, so it is taken as level with them, which narrows the chemical potentials' range or fixes them.", "At a charge of +2 and −2 at least one starting structure didn't settle, or rearranged the whole cell, and is left out."], "on_the_method": {"known_error": "This sort of defect wasn't checked systematically, but donors' levels deeper than 0.1 eV were 0.4 eV from measured ones on average, and anion vacancies' 0.6 eV; formation energies were 0.5 eV off for Schottky and Frenkel pairs, nearly all in halides, and a like calculation of neutral oxygen vacancies was 0.8 eV off."}}, "run_times": {"this_property": ["Our DFT code, r²SCAN single point, 2 runs (80 atoms): 12 s (20 k-points) and 19 s (60 k-points) on 16 vCPUs (AMD EPYC).", "Our DFT code, r²SCAN single point with band energies, 4 runs (80 atoms): from 16 s (24 k-points, bands at 4 k-points) to 34 s (20 k-points, bands at 46 k-points) on 16 vCPUs, summing to 98 s.", "Our DFT code, HSE06 single point with band energies (80 atoms, 9 k-points, bands at 2 k-points): 3.3 min on 32 vCPUs (Intel Xeon).", "Our DFT code, r²SCAN DFPT Γ-point phonons, permittivity and Born charges with their ground state (80 atoms, 20 k-points, further k-points of its own for the field's response): 5.7 min on 16 vCPUs (Intel Xeon).", "pydefect, finite-size charge corrections, 9 runs: 2 to 3 s each on 4 vCPUs, summing to 21 s.", "Its runs, timed or not, include those on the perfect crystal, and any on an element, but not those behind its hull of competing phases."]}}